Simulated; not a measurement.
{"molecule": "LaCp2H", "what": "The cross section and rate for the ionisation of bis(cyclopentadienyl)hydridolanthanum by electrons, with its polarisability, in the gas", "formula": "C10H11La", "ligands": {"Cp": "cyclopentadienyl"}, "about": "Each species is calculated as one molecule in vacuum, in its lowest form found. Molecules are chosen to fill series, and some have never been made.", "series": ["The ions of MCp2H, in the gas", "The ions of LaHX2, in the gas", "The ions of LaCp2X, in the gas", "The ions of LaCp₃₋ₙHₙ, in the gas"], "method": {"structure": "The lowest form found of the neutral, a singlet, from starts that the learned potential OrbMol-v2 proposed. It was relaxed in ωB97X-D3(BJ), in PySCF.", "cross_section": "The binary-encounter-Bethe (BEB) model of Kim and Rudd (Phys. Rev. A 50, 3954), a formula with no fitted constant, on the binding and kinetic energies of Hartree–Fock orbitals from PySCF 2.15.1. Those are in def2-TZVP. The level with the largest share (50%) of the orbital that ωB97X-D3(BJ)'s ion lacks is moved to ωB97M-V's vertical ionisation energy, as is any that lies above that, and the others keep Hartree–Fock's energies, which are often too deep. The rates depend strongly on those levels, so they're rougher than the peak. It's the total over all the ions that a collision gives, but leaves out excitation followed by autoionisation. Orbitals of like energies are listed together. Atoms beyond Ne have that basis uncontracted, and SBKJC core potentials, after Huo and Kim (Chem. Phys. Lett. 319, 576). Ionisation from those cores is left out.", "on_G₀W₀'s_levels": "The same sum, on ωB97X-D3(BJ)'s orbitals in that basis, with their binding energies from PySCF's G₀W₀ (density-fitted, by analytic continuation), and with no level moved. Each estimates a band of the photoelectron spectrum, without spin–orbit coupling, though beyond about 20 eV a real band often breaks up into satellites. Levels that DFT puts deeper than 40 eV only keep DFT's energies, and are marked so. A level's make-up is Löwdin's, in the free atoms' orbitals.", "dipole_and_polarisability": "ωB97M-V without its VV10 term, in PySCF, with all electrons in x2c-TZVPPall and diffuse functions. The polarisability is the electronic part alone, from the dipole in small static fields."}, "checks_against_measurements": ["On 1 measured peak cross section of a transition metal's compound, BEB on Hartree–Fock's levels is off by 0.30 Å² (2.0%), but that is too few to judge. BEB on G₀W₀'s levels is off by 9.7%.", "The rates, and the cross sections away from the peak, aren't checked.", "On 23 measured first photoelectron bands of transition metals' compounds (mostly closed shells), G₀W₀ is off by a mean of 0.25 eV (2.6%) and at most 0.7 eV, which passes the limit of 5% that was set beforehand. Their deeper levels aren't checked.", "On 16 measured polarisabilities (of hydrides, halides, three metallocenes and OsO4), ωB97M-V is off by a mean of 0.31 Å³ (3.6%), which passes the limit of 6% that was set beforehand, as do its trends. It had no case like this one, so this counts as unchecked."], "vertical_ionisation_energy_eV": {"ωB97M-V": 8.02, "PBE0-D3(BJ)": 7.62, "r²SCAN-D4": 7.44, "B2GP-PLYP-D3(BJ)": 7.76}, "Hartree–Fock_orbitals_[binding_eV,kinetic_eV,electrons]": [[8.3, 24.3, 2, "moved to the ionisation energy"], [8.6, 28.4, 2], [8.7, 21.4, 2], [9.0, 24.1, 2], [9.1, 27.1, 2], [13.4, 27.3, 2], [14.3, 36.5, 8], [14.4, 25.0, 2], [14.9, 34.1, 8], [19.1, 25.8, 4], [20.1, 35.4, 8], [25.8, 40.0, 8], [26.9, 28.1, 2], [27.5, 26.2, 4], [32.0, 35.9, 4], [48.0, 16.9, 2], [305.5, 435.9, 20]], "BEB_cross_section_Å²": {"10 eV": 1.5, "12 eV": 3.64, "15 eV": 6.59, "20 eV": 12.2, "30 eV": 20.1, "50 eV": 26.6, "70 eV": 27.7, "100 eV": 26.7, "200 eV": 20.8, "500 eV": 12.1, "1000 eV": 7.27}, "its_peak": {"eV": 70, "Å²": 27.7}, "BEB_rate_coefficient_for_Maxwellian_electrons_m³_per_s": {"kT = 2 eV": {"value": 1.7e-15, "with_the_methods'_highest_and_lowest_ionisation_energies": [1.7e-15, 2e-15]}, "kT = 3 eV": {"value": 1e-14, "with_the_methods'_highest_and_lowest_ionisation_energies": [1e-14, 1.1e-14]}, "kT = 5 eV": {"value": 5.1e-14, "with_the_methods'_highest_and_lowest_ionisation_energies": [5.1e-14, 5.3e-14]}, "kT = 10 eV": {"value": 2.2e-13, "with_the_methods'_highest_and_lowest_ionisation_energies": [2.2e-13, 2.3e-13]}}, "on_G₀W₀'s_levels": {"G₀W₀_levels_[binding_eV,kinetic_eV,electrons,make-up]": [[8.0, 17.1, 2, "55% H 1s, 20% C 2p"], [8.5, 29.0, 4, "84% C 2p"], [8.8, 28.7, 4, "84% C 2p"], [12.2, 28.8, 2, "87% C 2p"], [12.9, 37.1, 8, "78% C 2p"], [13.1, 26.5, 2, "85% C 2p"], [13.5, 34.8, 8, "71% C 2p, 26% H 1s"], [17.3, 26.2, 4, "57% C 2p, 30% H 1s"], [17.8, 36.2, 8, "48% C 2p, 25% C 2s"], [22.2, 41.7, 8, "53% C 2s, 28% C 2p"], [24.1, 30.7, 2, "72% La 5p"], [24.9, 25.3, 4, "86% La 5p"], [26.8, 36.2, 2, "56% C 2s, 22% C 2p"], [27.3, 32.2, 2, "50% C 2s, 24% C 2p"], [43.4, 17.2, 2, "95% La 5s", "DFT's"], [279.6, 435.4, 20, "99% C 1s", "DFT's"]], "BEB_cross_section_Å²": {"8 eV": 0.0062, "10 eV": 1.75, "12 eV": 3.93, "15 eV": 7.87, "20 eV": 14.4, "30 eV": 23.4, "50 eV": 30.3, "70 eV": 31.3, "100 eV": 29.9, "200 eV": 23.1, "500 eV": 13.3, "1000 eV": 8.01}, "its_peak": {"eV": 68, "Å²": 31.3}, "BEB_rate_coefficient_for_Maxwellian_electrons_m³_per_s": {"kT = 2 eV": 2e-15, "kT = 3 eV": 1.2e-14, "kT = 5 eV": 5.9e-14, "kT = 10 eV": 2.5e-13}, "agreement": "Its first level, at 7.98 eV, is 1% below ωB97M-V's vertical ionisation energy. Its peak is 13% above that on Hartree–Fock's levels, and its rate at kT = 3 eV is 15% above theirs."}, "in_ωB97M-V": {"dipole_moment_D": 3.77, "mean_polarisability_Å³": 22.9}, "atoms_in_ωB97X-D3(BJ)_Å": "La 0.000 0.000 0.000; C -0.700 -1.268 2.395; C 0.558 -1.825 2.042; C 1.535 -0.806 2.156; C 0.880 0.382 2.576; C -0.501 0.092 2.732; H -1.654 -1.798 2.430; H 0.748 -2.866 1.772; H 2.606 -0.919 1.979; H 1.361 1.340 2.781; H -1.274 0.793 3.046; C 0.700 0.971 -2.529; C 0.648 2.110 -1.691; C 1.712 2.013 -0.758; C 2.432 0.820 -1.031; C 1.805 0.174 -2.124; H 0.025 0.761 -3.361; H -0.085 2.914 -1.748; H 1.959 2.747 0.012; H 3.325 0.475 -0.507; H 2.139 -0.752 -2.598; H -1.849 1.111 0.014", "run_times": ["ωB97X-D3(BJ) relaxations of a neutral species, with its vibrations, and its single points in four functionals and with spin–orbit coupling, and its ions at that structure, its Hartree–Fock orbitals and its dipole in small fields, in PySCF (22 atoms): 1,214 s on 16 vCPUs (AMD EPYC).", "ωB97X-D3(BJ) single points of a neutral and its cation, with the neutral's Hartree–Fock orbitals and G0W0 levels, in PySCF (22 atoms): 140 s on 16 vCPUs (AMD EPYC)."]}